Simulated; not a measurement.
{"material": "amorphous Si₇₀B₃₀ oxynitride with 9% N", "family": "silicate glasses and oxynitrides", "design": {"base": "Si", "second": "B", "second_percent": 30, "third": null, "third_percent": 0, "fourth": null, "fourth_percent": 0, "nitrogen": 9}, "nominal_atomic_percent": {"B": 10.83, "N": 5.75, "O": 58.15, "Si": 25.27}, "method": "One cell of this glass, which learned potentials quenched from the melt and DFT then relaxed. One cell's values scatter about the glass's. Springs kept the hot anions from pairing. So fast a quench leaves more disorder than a real glass has, and the composition may really crystallise or unmix. VASP then calculated the cells in r²SCAN+rVV10 at one k-point, without spin. A cell counts as relaxed if no force is over 0.15 eV/Å. A learned potential proposes how the ions follow a strain or a field, and directions in which it slides are pinned. That can leave one cell's modulus a fifth too high. The moduli are Voigt's averages, an upper bound. Neighbours are counted within 1.32 times the cation's usual distance to its three nearest anions, and their means are over the cations. The mean bond length averages each kind of bond's median. The formation energy is from the elements' crystals and molecules, whose runs had their own cutoff and k-meshes, with no correction. The electrons' responses are plain r²SCAN's. The spectrum is of independent electrons on a finer mesh, with the empty bands raised by HSE06's shift. Tauc's line is fitted where α is 30,000 to 200,000 per cm, and no gap is given where it ends well below the cells' lowest transitions. The index is at 633 nm, from ε∞ in a finite field, with that spectrum's dispersion.", "check_against_measurements": {"summary": "Against measurements on dense films and bulk glasses of oxides and oxynitrides, this method's mean error, and its root-mean-square error in a change, were: density 1% low and 5% (45 cases); Young's modulus 18% low and 21% (29 cases); index 1% high and 3% (34 cases); dielectric constant κ 3% low and 37% (76 cases); Tauc gap 13% low and 23% (31 cases, and 1 with no value). Over amorphous materials of all sorts, they were 1% high and 2% for 50 bond lengths, and 1% high and 13% for 53 coordination numbers. No formation energy or thermal conductivity was compared.", "properties": {"density": {"bar": "met", "least_change_taken_as_resolved": "12%"}, "Young's modulus": {"bar": "missed, with an error in a change of 21% (23% among films), against a bar of 11% and 64% for predicting no change", "least_change_taken_as_resolved": "26%"}, "refractive index": {"bar": "missed, with an error in a change of 4.1% among films, against a bar of 3.5% and 19% for predicting no change", "least_change_taken_as_resolved": "7%"}, "dielectric constant κ": {"bar": "missed, with an error in a change of 37% (45% among films), against a bar of 15% and 90% for predicting no change", "least_change_taken_as_resolved": "57%"}, "Tauc gap": {"bar": "missed, with an error in a change of 23%, against a bar of 9% and 39% for predicting no change", "least_change_taken_as_resolved": "26%"}, "mean bond length": {"bar": "missed, with an error in a change of 2.7% among films, against a bar of 2% and 22% for predicting no change", "least_change_taken_as_resolved": "4%"}, "mean coordination number": {"bar": "missed, with an error in a change of 13% (15% among films), against a bar of 10% and 69% for predicting no change", "least_change_taken_as_resolved": "17%"}}}, "atoms_in_the_cell": {"B": 10, "N": 6, "O": 56, "Si": 25}, "density_g_per_cm3": 2.114, "youngs_modulus_gpa": 50.327, "mean_coordination": 3.657, "mean_bond_length_angstrom": 1.569, "formation_energy_ev_per_atom": -2.606, "bulk_modulus_gpa": 40.25, "shear_modulus_gpa": 19.482, "failures": [], "structure_from_the_learned_potential": {"cubic_cell_side_angstrom": 11.176, "positions_angstrom": {"B": [[3.212, 1.939, 7.781], [10.497, 0.406, 9.441], [5.097, 9.344, 6.122], [10.783, 5.362, 2.939], [5.772, 7.861, 8.148], [10.051, 10.354, 3.092], [6.44, 4.18, 2.294], [8.3, 10.904, 3.402], [2.215, 3.628, 10.881], [5.067, 9.362, 10.203]], "N": [[1.971, 7.806, 4.402], [3.961, 9.513, 5.216], [0.875, 5.844, 2.445], [10.472, 6.293, 4.09], [8.937, 8.529, 0.29], [8.99, 10.696, 2.115]], "O": [[6.873, 1.478, 5.945], [7.05, 0.076, 3.697], [3.392, 5.148, 3.095], [9.729, 1.479, 9.781], [6.338, 6.609, 8.218], [2.697, 10.837, 3.177], [0.539, 0.204, 9.991], [3.987, 5.242, 7.791], [1.898, 1.567, 7.867], [1.057, 0.583, 1.339], [2.061, 6.432, 9.416], [4.627, 6.961, 4.571], [8.336, 4.797, 4.532], [11.024, 6.404, 7.89], [7.262, 1.499, 8.646], [8.757, 2.795, 6.982], [10.518, 4.253, 5.838], [2.93, 4.036, 9.794], [4.691, 6.118, 10.137], [1.98, 9.253, 1.219], [9.346, 2.414, 4.349], [0.63, 8.618, 8.976], [0.158, 9.983, 2.997], [7.508, 3.343, 2.555], [4.73, 0.789, 4.552], [4.696, 4.5, 5.316], [11.047, 1.617, 6.197], [5.722, 8.559, 9.325], [7.939, 11.055, 10.752], [0.946, 10.462, 7.031], [10.034, 10.644, 8.569], [6.148, 10.216, 6.035], [5.263, 10.706, 10.083], [7.664, 2.467, 11.053], [10.251, 8.681, 6.827], [4.322, 8.838, 0.037], [2.296, 0.713, 5.432], [6.37, 4.282, 9.731], [2.937, 6.802, 1.037], [9.345, 10.575, 4.271], [7.624, 6.363, 10.561], [1.349, 2.588, 10.763], [2.368, 4.206, 0.914], [5.183, 8.308, 7.006], [5.099, 2.106, 10.763], [8.85, 7.703, 8.76], [8.903, 6.446, 6.39], [5.827, 4.055, 1.093], [10.564, 6.683, 10.4], [6.126, 3.546, 7.271], [10.035, 4.29, 2.586], [3.002, 0.545, 10.793], [3.565, 2.875, 6.886], [6.008, 5.117, 3.17], [4.17, 1.282, 8.494], [4.049, 8.522, 2.66]], "Si": [[7.22, 2.352, 7.248], [3.42, 5.514, 9.296], [3.398, 11.035, 4.617], [1.481, 1.015, 11.015], [9.93, 2.725, 5.868], [6.198, 0.345, 5.063], [0.539, 6.997, 9.25], [6.241, 3.226, 10.943], [1.212, 0.812, 6.608], [8.986, 7.318, 10.357], [0.831, 6.926, 3.775], [6.297, 5.907, 9.708], [3.588, 8.167, 4.209], [8.781, 3.662, 3.468], [3.348, 8.359, 1.22], [8.624, 10.036, 0.611], [4.382, 0.867, 10.037], [1.496, 10.455, 2.186], [2.43, 5.497, 1.845], [8.132, 1.327, 10.014], [9.575, 5.491, 5.302], [4.682, 5.448, 4.032], [11.084, 9.591, 7.877], [9.713, 7.296, 7.468], [4.643, 4.074, 6.851]]}}, "structure_relaxed_by_dft": {"cubic_cell_side_angstrom": 11.203, "positions_angstrom": {"B": [[3.243, 1.936, 7.799], [10.521, 0.405, 9.455], [5.096, 9.361, 6.118], [10.828, 5.342, 2.949], [5.768, 7.883, 8.148], [10.078, 10.378, 3.111], [6.46, 4.19, 2.306], [8.328, 10.942, 3.437], [2.235, 3.636, 10.91], [5.061, 9.385, 10.226]], "N": [[1.974, 7.841, 4.349], [3.961, 9.533, 5.212], [0.885, 5.838, 2.444], [10.527, 6.27, 4.117], [8.941, 8.566, 0.277], [8.993, 10.686, 2.147]], "O": [[6.849, 1.494, 5.972], [7.078, 0.088, 3.732], [3.402, 5.154, 3.106], [9.749, 1.485, 9.778], [6.355, 6.638, 8.241], [2.687, 10.863, 3.178], [0.539, 0.22, 10.01], [4.003, 5.255, 7.815], [1.925, 1.571, 7.877], [1.061, 0.578, 1.328], [2.06, 6.436, 9.444], [4.636, 6.987, 4.556], [8.364, 4.811, 4.54], [11.043, 6.418, 7.923], [7.267, 1.511, 8.675], [8.77, 2.78, 7.009], [10.522, 4.254, 5.875], [2.957, 4.047, 9.825], [4.703, 6.145, 10.154], [1.985, 9.272, 1.213], [9.356, 2.413, 4.383], [0.635, 8.633, 8.996], [0.151, 10.004, 2.979], [7.527, 3.349, 2.578], [4.732, 0.785, 4.551], [4.702, 4.532, 5.336], [11.082, 1.627, 6.228], [5.69, 8.599, 9.315], [7.977, 11.116, 10.801], [0.949, 10.496, 7.067], [10.061, 10.653, 8.597], [6.139, 10.249, 6.046], [5.274, 10.733, 10.153], [7.699, 2.499, 11.066], [10.286, 8.693, 6.845], [4.313, 8.84, 0.02], [2.3, 0.7, 5.447], [6.38, 4.305, 9.758], [2.946, 6.814, 1.052], [9.393, 10.638, 4.302], [7.635, 6.396, 10.582], [1.359, 2.602, 10.789], [2.398, 4.209, 0.916], [5.19, 8.322, 6.997], [5.132, 2.112, 10.792], [8.873, 7.723, 8.781], [8.928, 6.461, 6.408], [5.863, 4.071, 1.094], [10.584, 6.716, 10.43], [6.153, 3.575, 7.295], [10.064, 4.274, 2.605], [3.012, 0.572, 10.815], [3.607, 2.878, 6.911], [6.02, 5.124, 3.184], [4.195, 1.275, 8.523], [4.069, 8.561, 2.65]], "Si": [[7.226, 2.359, 7.271], [3.43, 5.529, 9.319], [3.397, 11.057, 4.617], [1.485, 1.024, 11.035], [9.95, 2.72, 5.9], [6.2, 0.354, 5.08], [0.54, 7.011, 9.281], [6.264, 3.244, 10.968], [1.22, 0.815, 6.628], [9.003, 7.345, 10.377], [0.848, 6.904, 3.788], [6.309, 5.932, 9.728], [3.593, 8.192, 4.196], [8.806, 3.659, 3.487], [3.353, 8.375, 1.218], [8.622, 10.067, 0.627], [4.405, 0.872, 10.071], [1.491, 10.473, 2.18], [2.443, 5.499, 1.849], [8.157, 1.349, 10.034], [9.599, 5.501, 5.321], [4.693, 5.466, 4.04], [11.114, 9.609, 7.897], [9.736, 7.312, 7.489], [4.665, 4.095, 6.869]]}}, "run_times": ["melt and quench on the learned potential PET-MAD-S 1.6 (with VASP's single points, to correct its pressure), 6 runs (97 to 102 atoms): 6,270 to 7,339 s each on 4 vCPUs (AMD EPYC).", "r²SCAN+rVV10 relaxation in VASP, 6 runs (97 to 102 atoms): 281 to 526 s each on 16 vCPUs (AMD EPYC, Intel Xeon).", "r²SCAN response to a field in VASP, 4 runs (97 atoms): 959 to 1,463 s each on 16 vCPUs (AMD EPYC).", "r²SCAN response to a field in VASP (again, by damped steps, as the Born charges had missed their sum rule), 4 runs (97 atoms): 1,125 to 2,154 s each on 16 vCPUs (AMD EPYC, Intel Xeon).", "r²SCAN+rVV10 force constants in VASP, 4 runs (97 atoms): 374 to 631 s each on 16 vCPUs (AMD EPYC, Intel Xeon).", "r²SCAN+rVV10 elastic constants in VASP, 6 runs (97 to 102 atoms): 507 to 1,353 s each on 16 vCPUs (AMD EPYC, Intel Xeon).", "HSE06 levels in VASP, 4 runs (97 atoms): 107 to 166 s each on 16 vCPUs (AMD EPYC, Intel Xeon).", "r²SCAN optical spectrum in VASP, 4 runs (97 atoms): 411 to 526 s each on 16 vCPUs (AMD EPYC, Intel Xeon)."]}